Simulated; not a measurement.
{"material": "amorphous SiO₂/largely crystalline HfO₂ with an oxide layer of 75% Be and 25% Y", "family": "dipole layers between amorphous silica and largely crystalline hafnia", "design": {"dopant": "Be", "codopant": "Y", "share": 25}, "added_cations_1e14_per_cm2": {"Be": 5.44, "Y": 1.81}, "method": "Learned potentials made this structure. NEP89 quenched the two films, and PET-MAD relaxed them, and then, with every mass set to 25 u, melted the middle of the stack at 5000 K, held it at 3200 K for 4.5 ps, cooled it to 1400 K in 9 ps and then to 100 K, and relaxed it. r²SCAN at 500 eV (PAW, Γ point, dipole correction) then relaxed it for up to 12 steps, towards 0.12 eV/Å. Atoms tagged 0 stayed where the potentials put them, and those tagged 2 moved as one body. The undoped stacks' and crystalline oxides' values were calculated beforehand in the DFT code, with the same PAW files. A threshold shift is the vacuum step of a blank, which is the same stack with a layer of HfO₂, less this stack's.", "check_against_measurements": "This method missed its check: for six elements, differences between mean shifts were 0.32 V off, where 0.25 was allowed and predicting no change gives 0.44. That supports a large change's direction, and not its size. The other quantities are unchecked. No measured shift was compared for Be. Measured with Y alone, in other stacks: −0.14 V for 0.1 nm of its oxide, and −0.22 V for 0.7 nm (Zheng et al., IEEE Transactions on Electron Devices, 2022).", "limits": "There is no silicon channel, gate metal or fixed charge, and the layer was put at the interface by hand. The potentials have no explicit long-range electrostatics. PET-MAD's energies favour large dipoles more than r²SCAN's do, so it probably exaggerates differences between layers. The slab's free faces can set its gap. The melt's height is fixed by an assumed volume for each oxide, which the added thickness mostly repeats.", "note": "This is one small glass. Its step scatters from glass to glass by 0.6 to 1.2 V, depending on the layer, so only the mean of many is a prediction. A state's shares are as the DFT code divides it among the atoms, and another division would give other shares.", "zero_of_the_shifts": "The blank only adds HfO₂ to HfO₂, which should shift nothing, yet its vacuum step lies 0.26 ± 0.05 V from that of the stack with no layer, for an unknown cause. So the zero of these shifts is unsure by about that much, and those from the blank were mostly more negative than the measured ones. This layer's mean shift is negative from the blank and positive from the stack with no layer, so the calculation doesn't show which way it moves a threshold.", "threshold_shift_of_all_cells_V": {"mean": -0.084, "standard_error": 0.073, "cells": 128, "mean_from_the_stack_with_no_layer": 0.18}, "r2SCAN": {"vacuum_step_hafnia_less_silica_eV": 0.83, "slab_gap_eV": 3.348, "highest_filled_state_shares": {"O": 0.94, "Si": 0.0, "Hf": 0.05, "Be": 0.0, "Y": 0.0}, "lowest_empty_state_shares": {"O": 0.67, "Si": 0.32, "Hf": 0.0, "Be": 0.01, "Y": 0.0}, "threshold_shift_V": -2.33, "largest_force_left_eV_per_angstrom": 0.101, "dopants": {"Be": {"effective_coordination_number": 2.91, "oxygen_bond_angstrom": 1.545, "share_of_its_oxygens_on_Si": 0.62, "share_of_its_oxygens_on_Hf": 0.38}, "Y": {"effective_coordination_number": 6.68, "oxygen_bond_angstrom": 2.376, "share_of_its_oxygens_on_Si": 0.46, "share_of_its_oxygens_on_Hf": 0.62}}, "Si_O_Si_bridges": 39, "oxygens_on_one_Si": 17, "O_O_bonds": 0}, "structure_from_the_learned_potentials": {"cell_angstrom": [10.5, 10.5, 28.0], "elements": "O Si O O O O Si O O O Si O O O Si O O Si O Si O Si O O O Si O Si Si O Si Si O O O O Si O O O O O Si O O O O O Si Si Si Si O O O O O O O O Si O O Si Si Si O O Si O Si O O Hf O Hf Hf Hf Hf O Hf O Hf Hf O O Hf O Hf O Hf O Hf O O Hf O O O Hf O Hf O O O O O O O O O O Hf O O O O O O O O O O O Hf Hf Hf O Hf O O Hf O O O O Hf O Hf O Hf O O O O O O Be Y Be Be Be O O O O O Be Be O Y", "tags": "01010000100110100100010101110100001000111101111011010101101111101001001111221122122112121211222211111221222112212122211112221221111212111222212111111111111111111", "positions_angstrom": [[2.121, 7.28, 5.218], [5.589, 9.577, 9.367], [10.264, 1.556, 7.952], [4.744, 2.393, 15.364], [2.691, 8.242, 7.707], [8.355, 8.876, 6.772], [4.831, 10.38, 6.101], [0.05, 10.174, 5.992], [6.388, 0.96, 12.401], [6.27, 8.581, 8.34], [0.687, 0.964, 6.729], [1.749, 9.758, 11.309], [1.664, 2.604, 9.699], [10.127, 7.461, 5.589], [1.121, 8.234, 11.357], [0.096, 8.623, 8.004], [5.405, 4.219, 6.367], [4.649, 5.29, 10.105], [1.073, 3.748, 7.557], [0.381, 2.865, 8.712], [3.674, 9.359, 5.523], [8.813, 3.784, 10.875], [3.021, 3.514, 5.694], [7.576, 7.872, 11.271], [0.8, 4.905, 5.234], [4.084, 0.906, 15.26], [7.558, 6.199, 13.228], [7.714, 1.412, 16.629], [0.868, 6.426, 5.801], [3.344, 6.121, 10.421], [1.425, 3.586, 5.982], [3.498, 0.993, 8.324], [4.831, 1.484, 5.627], [4.603, 10.494, 7.694], [6.344, 0.432, 9.76], [6.742, 6.724, 6.61], [9.913, 8.779, 6.542], [4.023, 2.496, 7.926], [3.527, 0.54, 9.84], [1.789, 4.346, 11.756], [8.321, 9.332, 13.5], [9.085, 1.508, 17.521], [6.857, 8.356, 6.854], [5.761, 5.708, 11.264], [1.813, 7.148, 12.297], [9.778, 3.623, 9.581], [4.085, 3.73, 10.428], [1.055, 6.288, 7.42], [5.952, 3.407, 15.559], [7.272, 6.291, 11.632], [1.317, 7.613, 8.31], [8.6, 8.997, 11.917], [0.813, 2.128, 5.579], [0.902, 0.387, 16.773], [2.126, 0.716, 7.471], [4.096, 10.134, 12.288], [5.179, 10.421, 14.607], [6.137, 9.443, 5.858], [8.168, 5.264, 10.732], [1.23, 7.522, 9.889], [2.956, 0.318, 11.375], [2.709, 1.855, 11.851], [6.079, 4.442, 14.35], [5.452, 5.758, 6.981], [7.238, 1.005, 11.062], [3.242, 7.932, 6.189], [4.287, 6.706, 6.374], [4.801, 8.692, 10.375], [4.372, 2.923, 6.383], [5.309, 5.519, 8.587], [2.614, 3.188, 10.9], [9.59, 3.832, 12.307], [7.706, 6.822, 18.562], [5.996, 6.283, 17.554], [2.519, 3.287, 20.761], [4.269, 4.701, 21.247], [0.999, 1.716, 15.241], [9.65, 3.223, 18.64], [4.269, 9.948, 21.261], [6.023, 5.813, 20.967], [4.48, 9.065, 17.577], [9.518, 3.283, 20.765], [0.769, 4.698, 21.247], [2.437, 3.76, 18.508], [3.111, 5.515, 14.374], [2.518, 0.561, 20.965], [9.386, 6.474, 17.244], [4.268, 8.574, 22.732], [4.92, 6.132, 14.021], [7.765, 3.326, 22.72], [2.174, 7.265, 18.707], [5.73, 4.234, 16.972], [9.52, 2.032, 22.349], [2.518, 8.535, 20.777], [4.265, 3.329, 22.718], [0.77, 9.946, 21.261], [2.525, 8.633, 17.42], [7.668, 6.213, 16.041], [0.878, 9.959, 19.188], [1.606, 5.059, 15.553], [4.072, 10.05, 19.161], [7.771, 4.699, 21.251], [0.768, 6.133, 22.778], [8.205, 9.674, 18.942], [4.269, 0.89, 22.777], [6.016, 3.288, 20.763], [6.016, 8.536, 20.777], [7.673, 3.811, 19.024], [9.557, 4.415, 17.057], [0.77, 0.889, 22.779], [0.772, 3.327, 22.718], [5.07, 7.769, 12.998], [2.519, 7.28, 22.356], [1.061, 2.176, 18.765], [7.774, 6.132, 22.781], [9.519, 0.556, 20.97], [6.021, 0.561, 20.967], [0.677, 4.64, 19.188], [3.737, 0.299, 16.711], [2.677, 1.071, 14.478], [6.418, 8.535, 17.357], [9.52, 5.811, 20.963], [9.517, 8.532, 20.776], [4.269, 6.134, 22.776], [5.707, 3.0, 18.74], [7.768, 9.946, 21.263], [6.019, 2.037, 22.348], [10.388, 6.099, 15.373], [2.321, 0.627, 18.345], [6.418, 1.486, 17.58], [1.909, 3.256, 16.513], [2.52, 2.037, 22.347], [3.768, 2.169, 18.549], [2.518, 5.813, 20.962], [2.283, 5.675, 17.435], [0.218, 7.566, 18.33], [9.895, 9.731, 17.845], [7.769, 0.887, 22.782], [9.52, 7.279, 22.356], [0.769, 8.574, 22.732], [6.021, 7.282, 22.358], [4.349, 4.564, 19.127], [7.764, 8.573, 22.734], [9.986, 1.004, 14.276], [5.233, 7.02, 15.746], [7.862, 0.135, 15.645], [4.409, 7.192, 18.455], [2.299, 5.938, 11.503], [7.259, 8.359, 15.246], [7.442, 8.407, 18.557], [8.799, 0.107, 14.357], [4.583, 8.651, 11.892], [10.08, 8.435, 11.745], [7.493, 2.763, 15.619], [9.127, 8.423, 16.504], [7.778, 2.518, 10.797], [0.677, 3.671, 14.266], [5.316, 0.2, 13.107], [0.562, 3.904, 12.741], [8.448, 10.412, 11.124], [8.662, 4.78, 14.601]]}, "structure_after_r2SCAN": {"cell_angstrom": [10.5, 10.5, 28.0], "elements": "O Si O O O O Si O O O Si O O O Si O O Si O Si O Si O O O Si O Si Si O Si Si O O O O Si O O O O O Si O O O O O Si Si Si Si O O O O O O O O Si O O Si Si Si O O Si O Si O O Hf O Hf Hf Hf Hf O Hf O Hf Hf O O Hf O Hf O Hf O Hf O O Hf O O O Hf O Hf O O O O O O O O O O Hf O O O O O O O O O O O Hf Hf Hf O Hf O O Hf O O O O Hf O Hf O Hf O O O O O O Be Y Be Be Be O O O O O Be Be O Y", "tags": "01010000100110100100010101110100001000111101111011010101101111101001001111221122122112121211222211111221222112212122211112221221111212111222212111111111111111111", "positions_angstrom": [[2.121, 7.28, 5.218], [5.521, 9.564, 9.33], [10.264, 1.556, 7.952], [4.745, 2.206, 15.072], [2.691, 8.242, 7.707], [8.355, 8.876, 6.772], [4.831, 10.38, 6.101], [0.05, 10.174, 5.992], [6.524, 0.894, 12.388], [6.27, 8.581, 8.34], [0.687, 0.964, 6.729], [1.799, 9.716, 11.377], [1.659, 2.565, 9.677], [10.127, 7.461, 5.589], [1.146, 8.203, 11.348], [0.096, 8.623, 8.004], [5.405, 4.219, 6.367], [4.645, 5.252, 10.101], [1.073, 3.748, 7.557], [0.381, 2.865, 8.712], [3.674, 9.359, 5.523], [8.779, 3.749, 10.809], [3.021, 3.514, 5.694], [7.571, 7.818, 11.107], [0.8, 4.905, 5.234], [4.085, 0.713, 15.074], [7.54, 6.204, 13.17], [7.716, 1.167, 16.432], [0.868, 6.426, 5.801], [3.36, 6.078, 10.495], [1.425, 3.586, 5.982], [3.498, 0.993, 8.324], [4.831, 1.484, 5.627], [4.603, 10.494, 7.694], [6.265, 0.418, 9.752], [6.742, 6.724, 6.61], [9.913, 8.779, 6.542], [4.023, 2.496, 7.926], [3.489, 0.507, 9.819], [1.748, 4.301, 11.681], [8.327, 9.229, 13.305], [9.086, 1.276, 17.316], [6.857, 8.356, 6.854], [5.777, 5.614, 11.253], [1.744, 7.088, 12.311], [9.768, 3.641, 9.529], [4.079, 3.69, 10.38], [1.055, 6.288, 7.42], [5.981, 3.19, 15.298], [7.28, 6.269, 11.575], [1.317, 7.613, 8.31], [8.601, 8.947, 11.735], [0.813, 2.128, 5.579], [0.913, 0.167, 16.541], [2.126, 0.716, 7.471], [4.225, 10.124, 12.18], [5.225, 10.218, 14.508], [6.137, 9.443, 5.858], [8.158, 5.234, 10.67], [1.323, 7.522, 9.875], [2.994, 0.291, 11.392], [2.732, 1.836, 11.821], [6.165, 4.226, 14.094], [5.452, 5.758, 6.981], [7.258, 0.963, 10.987], [3.242, 7.932, 6.189], [4.287, 6.706, 6.374], [4.707, 8.63, 10.27], [4.372, 2.923, 6.383], [5.309, 5.519, 8.587], [2.613, 3.157, 10.871], [9.558, 3.748, 12.227], [7.763, 6.595, 18.372], [6.057, 6.038, 17.348], [2.506, 3.017, 20.508], [4.257, 4.431, 20.994], [1.022, 1.519, 15.059], [9.643, 2.981, 18.402], [4.256, 9.678, 21.008], [6.011, 5.543, 20.714], [4.54, 8.866, 17.286], [9.505, 3.013, 20.512], [0.756, 4.429, 20.994], [2.439, 3.541, 18.281], [3.208, 5.297, 14.068], [2.506, 0.291, 20.712], [9.476, 6.216, 17.108], [4.255, 8.304, 22.48], [5.025, 5.952, 13.761], [7.752, 3.056, 22.467], [2.268, 7.102, 18.47], [5.75, 3.999, 16.711], [9.507, 1.762, 22.096], [2.506, 8.265, 20.524], [4.253, 3.059, 22.465], [0.757, 9.677, 21.008], [2.586, 8.41, 17.115], [7.748, 5.959, 15.889], [0.895, 9.713, 18.939], [1.732, 4.872, 15.34], [4.082, 9.78, 18.905], [7.758, 4.429, 20.998], [0.756, 5.863, 22.525], [8.224, 9.442, 18.683], [4.257, 0.62, 22.525], [6.004, 3.019, 20.51], [6.004, 8.266, 20.525], [7.664, 3.623, 18.778], [9.518, 4.124, 16.768], [0.757, 0.619, 22.526], [0.759, 3.058, 22.465], [5.114, 7.692, 12.861], [2.507, 7.01, 22.104], [1.063, 1.953, 18.499], [7.762, 5.863, 22.528], [9.506, 0.286, 20.717], [6.008, 0.291, 20.714], [0.63, 4.411, 18.905], [3.72, 0.134, 16.519], [2.683, 0.832, 14.266], [6.473, 8.267, 17.111], [9.508, 5.541, 20.71], [9.505, 8.262, 20.523], [4.256, 5.864, 22.524], [5.699, 2.772, 18.495], [7.755, 9.676, 21.01], [6.007, 1.767, 22.095], [10.499, 5.873, 15.242], [2.342, 0.401, 18.144], [6.404, 1.239, 17.354], [1.982, 3.051, 16.273], [2.507, 1.768, 22.094], [3.773, 1.949, 18.34], [2.505, 5.543, 20.709], [2.327, 5.455, 17.224], [0.3, 7.344, 18.12], [9.922, 9.501, 17.598], [7.757, 0.618, 22.53], [9.508, 7.009, 22.104], [0.757, 8.304, 22.48], [6.008, 7.012, 22.105], [4.371, 4.349, 18.862], [7.752, 8.303, 22.481], [9.975, 0.889, 14.078], [5.323, 6.747, 15.506], [7.924, -0.126, 15.488], [4.454, 6.998, 18.185], [2.295, 5.878, 11.567], [7.368, 8.062, 15.026], [7.493, 8.161, 18.315], [8.808, -0.036, 14.187], [4.595, 8.593, 11.804], [10.077, 8.392, 11.556], [7.497, 2.493, 15.391], [9.199, 8.132, 16.297], [7.759, 2.479, 10.671], [0.7, 3.498, 14.11], [5.454, 0.088, 13.052], [0.538, 3.793, 12.631], [8.458, 10.358, 10.929], [8.748, 4.511, 14.547]]}, "run_times": ["melt and quench of 2 cells with the learned potential PET-MAD, 64 runs (161 atoms): 2,073 to 7,025 s each on 4 vCPUs (AMD EPYC, Intel Xeon).", "r²SCAN relaxation, 128 runs (161 atoms): 112 to 794 s each on 16 vCPUs (AMD EPYC, Intel Xeon).", "HSE06 single point, 4 runs (161 atoms): 350 to 705 s each on 16 vCPUs (AMD EPYC, Intel Xeon)."]}